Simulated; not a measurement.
{"formula": "LaYO3", "space_group": "Pnma", "property": "point defect", "of": {"defect": "La on Y's site"}, "method": {"name": "r²SCAN supercell at one k-point, searched from several starting structures in PBEsol, corrected for its size, and set against HSE06's band edges", "program": "VASP 6.6.1, with our DFT code for the band edges and the permittivity, and pydefect 0.10.1 for the correction", "known_error": "This sort of defect wasn't checked systematically, but donors' levels deeper than 0.1 eV were 0.4 eV from measured ones on average, and anion vacancies' 0.6 eV; formation energies were 0.5 eV off for Schottky and Frenkel pairs, nearly all in halides, and a like calculation of neutral oxygen vacancies was 0.8 eV off."}, "notes": ["Charges from +2 to −4 were calculated, in a supercell of 80 atoms whose images lie 11.8 Å apart. There, at one mean-value k-point, away from Γ, VASP relaxed 45 defect structures with PBEsol, and then, with r²SCAN, the best at each charge that the defect held. A relaxation stops, often at its first step in the second functional, once it is predicted to gain under 4 meV more in the first or 8 meV in the second, and that gain is counted. One that runs out of steps may have up to 50 meV left. The size correction (after Kumagai and Oba) uses a static permittivity of 29 to 58 by axis.", "The remaining notes are on the crystal's structure and ground state.", "The gap in r²SCAN is typically 20 to 30% too narrow, by our tests."], "caution": "Some of these results are doubtful; see the notes after them.", "values": {"stable_charges": null, "transition_levels": null, "formation_energy_with_fermi_level_at_valence_band_top_eV": null, "formation_energy_with_fermi_level_in_mid_gap_eV": null}, "structure": {"cell": {"a": 6.089, "b": 8.526, "c": 5.884}, "sites": [["La", "4c", 0.049, 0.25, 0.4843], ["Y", "4a", 0, 0, 0], ["O", "4c", 0.4405, 0.25, 0.6296], ["O", "8d", 0.1937, 0.569, 0.692]], "relaxed_in": "r²SCAN", "starting_structure": "a calculated one from the Materials Project"}, "ground_state": {"method": "r²SCAN", "program": "our DFT code", "energy_above_hull_meV_per_atom": 16, "magnetic_order": "none"}, "notes_on_the_results": {"notes": ["The band edges are HSE06's, by our DFT code, 6.3 eV apart. Aligned by the mean electrostatic potential, HSE06's valence-band top lies 0.73 eV below r²SCAN's, and its conduction-band bottom 0.56 eV above r²SCAN's, whose gap is 5.02 eV with the supercell's settings. Unless it is said below, a deep level stays put while those edges move, so its depth changes by that edge's shift.", "The defect's levels aren't settled, since at a charge of +1 a run didn't finish or didn't settle.", "The study goes on without counting those runs of the defect, so none of the numbers below is settled. As the Fermi level rises through the gap, the defect's charge goes from +2 to +1, then 0, then −1, then −2, then −3, then −4. (+2/+1) isn't settled: it comes out 0.28 eV above the valence-band top and 6.03 eV below the conduction-band bottom, but would move towards the trapped hole's level by as much as that one is too deep. The crossing (+2/0) doesn't depend on that, and lies 0.48 eV above the valence-band top. (+1/0) lies 0.68 eV above the valence-band top and 5.63 eV below the conduction-band bottom: its hole traps itself on a pair of O that were 2.95 Å apart. That comes from the closed shell's own orbital, counted from the band edge, which avoids the self-interaction that spreads such a carrier. This level moves with that edge, so HSE06's shift is no part of its depth. This study doesn't try the perfect crystal, which may trap a hole as deeply by itself. (0/−1) lies 5.31 eV above the valence-band top and 1.00 eV below the conduction-band bottom. (−1/−2) lies 5.37 eV above the valence-band top and 0.95 eV below the conduction-band bottom. (−2/−3) lies 5.51 eV above the valence-band top and 0.80 eV below the conduction-band bottom. (−3/−4) lies 5.74 eV above the valence-band top and 0.57 eV below the conduction-band bottom.", "At a charge of 0, it has 6 O at 2.33 to 2.42 Å, where Y had 6 O at 2.24 to 2.29 Å. At a charge of −1, with one unpaired electron and 70% of the atoms' spin on three La and one Y, it has 6 O at 2.37 to 2.46 Å, where Y had 6 O at 2.24 to 2.29 Å. At a charge of +2, it has 6 O at 2.28 to 2.50 Å, where Y had 6 O at 2.24 to 2.29 Å, and one O atom has moved 1.3 Å off its site, and two O have formed a bond of 1.51 Å. At a charge of −2, it has 6 O at 2.38 to 2.54 Å, where Y had 6 O at 2.24 to 2.29 Å, and lies 0.3 Å off the site, and one O atom has moved 1.2 Å off its site. At a charge of −3, with one unpaired electron and 70% of the atoms' spin on two La and one Y, it has 6 O at 2.42 to 2.58 Å, where Y had 6 O at 2.24 to 2.29 Å, and lies 0.3 Å off the site, and one O atom has moved 1.3 Å off its site. At a charge of +1 the defect has the trapped hole. It is shared by two O, which close from 2.95 to 2.56 Å and hold 52% and 29% of its orbital.", "Formation energy, not settled: 0.60 eV with the Fermi level in mid-gap (−0.36 eV at the valence-band top and −2.71 eV at the conduction-band bottom), under the conditions of growth that favour the defect most, with chemical potentials, counted from the elements at 0 K, of −7.56 eV for La and −8.03 eV for Y, in equilibrium with solid La₂O₃ from the Materials Project and solid Y₂O₃ from the Materials Project. Where the energy is below zero, the defect would form until it had moved the Fermi level. These energies put the crystal 16 meV per atom above its competing phases of other formulas, which is within the functional's error, so it is taken as level with them, which narrows the chemical potentials' range or fixes them.", "At a charge of −1 the defect can capture a hole from the valence-band top, which frees 5.31 eV. Its luminescence isn't settled, since its levels aren't, so these numbers are only for information. The atoms then move, by 4.4 amu^½ Å in mass-weighted distance, and give 1.24 eV to phonons, so the emission peaks at 4.07 eV. Of that relaxation, 0.36 eV is the correction for the cell's size, mostly for the ions' polarisation beyond it. The motion and its forces are only those within the cell. By the forces that set off that motion, the phonons' mean energy is 43 meV, and so the Huang–Rhys factor is 29. That makes the band 0.54 eV wide at half its height in the cold, and 0.66 eV at 300 K. The two states' parabolas cross 3.3 eV up, which is the classical barrier to capture without light. Any error in HSE06's gap passes into these energies.", "At a charge of +1 at least one starting structure didn't settle, or rearranged the whole cell, and is left out. Where La has a partly filled d or f shell, its levels are less sure, since r²SCAN misplaces such a shell. The spin isn't settled, since with two unpaired electrons the charge of −2 lies only about 0.05 eV higher than with none; and with no unpaired electrons the charge of −4 lies only about 0.10 eV higher than with two. Much of the conduction-band bottom lies on La, whose 4f levels r²SCAN misplaces, so the defect's levels are less sure than usual.", "Each charge's spin was chosen at a k-point that splits degenerate levels, and in PBEsol unless another came close there, so a higher one may be the true one. An electron that might trap itself beside it wasn't sought. This La has its usual valence at a charge of 0, so at −2, −3 and −4 the last electrons may be trapped on the host's atoms beside it. This La has no valence electron left to give once the defect's charge is 0, so at +2 the further holes are on the host's atoms. Only the nearest neighbours are listed, so longer bonds may be left out."]}, "run_times": {"this_property": ["Our DFT code, r²SCAN single point (20 atoms, 36 k-points): 6 s on 4 vCPUs (AMD EPYC 9R45).", "Our DFT code, HSE06 single point with band energies (20 atoms, 24 k-points, bands at 8 k-points): 1.9 min on 16 vCPUs (AMD EPYC).", "Our DFT code, r²SCAN single point with band energies (20 atoms, 64 k-points, bands at 4 k-points): 11 s on 4 vCPUs (AMD EPYC).", "Our DFT code, r²SCAN DFPT Γ-point phonons, permittivity and Born charges with their ground state (20 atoms, 36 k-points, further k-points of its own for the field's response): 5 s on one H100 GPU.", "pydefect, finite-size charge corrections, 54 runs: 2 to 5 s each on 4 vCPUs, summing to 2.3 min.", "Its runs, timed or not, include those on the perfect crystal, and any on an element, but not those behind its hull of competing phases."]}}